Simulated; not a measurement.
{"formula": "Ni3Au2In2", "space_group": "R-3m", "property": "band gap", "method": {"name": "HSE06, without phonons or spin–orbit coupling", "program": "dft", "known_error": "In our tests HSE06 closed several narrow gaps, of up to 0.3 eV, and an optical one of 0.75 eV. A zero can also be false where the real crystal has a lower symmetry."}, "values": {"band_gap_eV": 0.0, "band_gap_with_spin_orbit_eV": null}, "structure": {"cell": {"a": 4.342, "c": 20.233}, "sites": [["Ni", "3a", 0, 0, 0], ["Ni", "6c", 0, 0, 0.2589], ["Au", "6c", 0, 0, 0.1301], ["In", "6c", 0, 0, 0.3897]], "relaxed_in": "r²SCAN", "starting_structure": "a calculated one from the Alexandria database"}, "ground_state": {"method": "r²SCAN", "program": "dft", "energy_above_hull_meV_per_atom": 108, "band_gap_eV": 0.0, "band_gap_with_spin_orbit_eV": 0.0, "magnetic_order": "none"}, "notes_on_the_results": {"notes": ["HSE06 with spin–orbit coupling wasn't run, since so plain a metal would have no gap with it either."]}, "run_times": {"this_property": ["HSE06 single point with band energies (7 atoms, 196 k-points, bands at 7 k-points): 30 s on 16 vCPUs (AMD EPYC)."]}}